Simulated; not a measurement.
{"formula": "TaV2Al4", "space_group": "I4/mmm", "property": "Bader charges", "method": {"name": "r²SCAN, with Bader's analysis of the density", "program": "our DFT code", "known_error": "In our tests on over 100 crystals, our DFT code's and VASP's mean charges of an element differed by 0.01 e in the median, and by about 0.3 e at most, in perchlorates, where our DFT code's match a calculation with all the electrons."}, "notes": ["A Bader charge is not an oxidation state: in a salt it's usually smaller, and in an alloy it also counts how the atoms share the space.", "Our own script averages the atoms' charges, and gives any maximum of the density on a bond between two like atoms of a non-metal or metalloid to those atoms.", "Electrons between the atoms, as in an electride, count as an atom's unless the density has a maximum there.", "The values leave out spin–orbit coupling.", "The remaining notes are on the crystal's structure and ground state.", "r²SCAN can give a metal moments that are too large, or that the real one lacks, and can choose the wrong order."], "values": {"mean_charges_e": {"Ta": 0.22, "V": 0.31, "Al": -0.21}, "mean_basin_volumes_Å3": {"Ta": 20.2, "V": 13.0, "Al": 15.1}}, "structure": {"cell": {"a": 6.461, "c": 5.094}, "sites": [["Ta", "2a", 0, 0, 0], ["V", "4d", 0, 0.5, 0.25], ["Al", "8h", 0.3019, 0.3019, 0]], "relaxed_in": "r²SCAN", "starting_structure": "a calculated one from the Alexandria database"}, "ground_state": {"method": "r²SCAN", "program": "our DFT code", "energy_above_hull_meV_per_atom": 22, "magnetic_order": "antiferromagnetic"}, "run_times": {"this_property": ["Our DFT code, r²SCAN single point with Bader charges (14 atoms, 432 k-points, spin-polarised): 26 s on 16 vCPUs (AMD EPYC)."]}}